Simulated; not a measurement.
{"material": "amorphous SiO₂/largely crystalline HfO₂ with an oxide layer of 75% Dy and 25% Sr", "family": "dipole layers between amorphous silica and largely crystalline hafnia", "design": {"dopant": "Dy", "codopant": "Sr", "share": 25}, "added_cations_1e14_per_cm2": {"Dy": 5.44, "Sr": 1.81}, "method": "Learned potentials made this structure. NEP89 quenched the two films, and PET-MAD relaxed them, and then, with every mass set to 25 u, melted the middle of the stack at 5000 K, held it at 3200 K for 4.5 ps, cooled it to 1400 K in 9 ps and then to 100 K, and relaxed it. r²SCAN in our DFT code at 500 eV (PAW, Γ point, dipole correction) then relaxed it for up to 12 steps, towards 0.12 eV/Å. Atoms tagged 0 stayed where the potentials put them, and those tagged 2 moved as one body. The undoped stacks' and crystalline oxides' values were calculated beforehand in our DFT code, with the same PAW files. A threshold shift is the vacuum step of a blank, which is the same stack with a layer of HfO₂, less this stack's. The learned potential is poor for open 4f shells, so it melted Y in place of Dy, and only the DFT relaxation tells the two apart. There Dy is trivalent, with its 4f electrons held in the core, so their levels are left out of the gap.", "check_against_measurements": "This method missed its check: for six elements, differences between mean shifts were 0.32 V off, where 0.25 was allowed and predicting no change gives 0.44. That supports a large change's direction, and not its size. The other quantities are unchecked. Measured with Dy alone, in other stacks: about −0.25 V from a 1 nm cap, of which an unknown share reached the interface (Van Elshocht et al., Journal of Vacuum Science and Technology B 27, 209, 2009). Measured with Sr alone, in other stacks: the most negative of five caps of unknown dose (Kirsch et al., Applied Physics Letters, 2008), whose shifts were 0.25 to 0.6 V in size (Sivasubramani et al., VLSI Symposium 2007).", "limits": "There is no silicon channel, gate metal or fixed charge, and the layer was put at the interface by hand. The potentials have no explicit long-range electrostatics. PET-MAD's energies favour large dipoles more than r²SCAN's do, so it probably exaggerates differences between layers. The slab's free faces can set its gap. The melt's height is fixed by an assumed volume for each oxide, which the added thickness mostly repeats.", "note": "This is one small glass. Its step scatters from glass to glass by 0.6 to 1.2 V, depending on the layer, so only the mean of many is a prediction. A state's shares are as our DFT code divides it among the atoms, and another division would give other shares.", "caution": "Some of these results are doubtful; see the notes after them.", "zero_of_the_shifts": "The blank only adds HfO₂ to HfO₂, which should shift nothing, yet its vacuum step lies 0.26 ± 0.05 V from that of the stack with no layer, for an unknown cause. So the zero of these shifts is unsure by about that much, and those from the blank were mostly more negative than the measured ones.", "threshold_shift_of_all_cells_V": {"mean": -0.654, "standard_error": 0.077, "cells": 128, "mean_from_the_stack_with_no_layer": -0.39}, "r2SCAN": {"vacuum_step_hafnia_less_silica_eV": -1.652, "slab_gap_eV": 3.85, "highest_filled_state_shares": {"O": 0.93, "Si": 0.02, "Hf": 0.0, "Dy": 0.04, "Sr": 0.01}, "lowest_empty_state_shares": {"O": 0.4, "Si": 0.0, "Hf": 0.59, "Dy": 0.01, "Sr": 0.0}, "threshold_shift_V": 0.237, "largest_force_left_eV_per_angstrom": 0.081, "dopants": {"Dy": {"effective_coordination_number": 4.74, "oxygen_bond_angstrom": 2.228, "share_of_its_oxygens_on_Si": 0.5, "share_of_its_oxygens_on_Hf": 0.64}, "Sr": {"effective_coordination_number": 6.77, "oxygen_bond_angstrom": 2.639, "share_of_its_oxygens_on_Si": 0.73, "share_of_its_oxygens_on_Hf": 0.47}}, "Si_O_Si_bridges": 40, "oxygens_on_one_Si": 16, "O_O_bonds": 0}, "structure_from_the_learned_potentials": {"cell_angstrom": [10.5, 10.5, 29.0], "elements": "O O O O O Si Si O Si Si Si O Si Si O O O Si O Si Si O O Si Si Si O O O O O Si O O O O O O O O Si O O O Si O O O O O O O O Si O O O Si Si O Si Si Si O Si O Si O O O O O Hf O O O Hf O Hf O O O O O O O Hf O O O Hf Hf O O O O Hf O O O O O O Hf Hf O Hf O Hf O O Hf O O Hf Hf O O Hf O Hf O Hf O Hf O Hf O O Hf O Hf O O Hf O O O O O O O Hf Hf Dy Sr O Dy O O O Dy O O O O Dy Dy Sr Dy O O O", "tags": "1010110000001111001011010011000100110011101000010101110010110100101101102112222212121122122122212121111111122221112221122112111222121212212112111111111111111111111", "positions_angstrom": [[0.177, 7.535, 11.096], [6.463, 9.793, 5.156], [8.992, 5.923, 12.474], [7.145, 3.904, 5.536], [7.318, 2.55, 12.06], [9.338, 0.848, 8.945], [5.062, 9.721, 5.994], [4.737, 3.018, 6.08], [2.286, 0.317, 6.073], [1.471, 7.931, 7.342], [6.609, 5.971, 8.429], [3.157, 4.156, 7.81], [4.555, 4.981, 14.149], [9.406, 6.439, 11.006], [1.272, 8.213, 8.918], [5.424, 4.385, 12.911], [5.326, 6.929, 8.054], [5.747, 4.28, 6.271], [5.323, 5.709, 15.359], [3.699, 2.698, 7.269], [0.554, 8.895, 10.172], [4.851, 2.91, 10.925], [3.79, 0.089, 5.437], [5.785, 2.872, 12.265], [8.681, 3.822, 6.104], [6.807, 9.943, 8.423], [9.938, 10.016, 9.72], [6.002, 7.674, 12.048], [4.597, 8.189, 5.884], [6.177, 4.528, 7.822], [0.676, 4.201, 8.448], [3.882, 2.0, 9.997], [8.748, 3.639, 7.724], [8.982, 10.395, 5.216], [3.648, 6.207, 13.469], [6.417, 6.177, 10.039], [1.889, 9.407, 6.785], [8.011, 6.479, 7.708], [9.681, 2.292, 9.661], [7.697, 0.711, 8.931], [2.183, 4.199, 9.129], [4.516, 2.015, 8.488], [1.755, 0.58, 15.301], [9.978, 0.842, 7.433], [9.97, 1.032, 5.817], [5.452, 10.163, 7.533], [8.366, 7.775, 5.394], [2.428, 2.745, 9.89], [2.732, 6.909, 7.09], [1.475, 9.75, 11.216], [0.962, 0.732, 5.209], [10.416, 9.882, 16.288], [3.733, 0.511, 10.606], [0.132, 0.778, 15.387], [9.45, 2.54, 5.457], [2.49, 1.681, 6.947], [7.041, 9.718, 14.694], [7.912, 9.303, 5.734], [6.78, 7.735, 10.678], [6.437, 8.987, 9.69], [9.066, 6.73, 6.448], [9.49, 6.122, 14.009], [4.341, 6.862, 6.745], [4.889, 5.607, 5.84], [3.143, 9.784, 11.514], [9.337, 5.275, 5.766], [9.72, 3.812, 9.028], [3.57, 8.319, 11.035], [0.046, 7.358, 6.778], [2.608, 5.379, 10.107], [9.398, 5.103, 10.039], [7.828, 9.237, 7.368], [9.618, 9.376, 22.304], [8.649, 0.648, 18.02], [1.863, 2.514, 19.418], [0.23, 0.627, 22.025], [6.949, 7.626, 23.395], [5.798, 2.376, 23.835], [4.358, 2.374, 22.315], [2.99, 9.368, 23.777], [9.232, 9.385, 20.227], [0.546, 5.877, 23.84], [7.014, 5.91, 19.388], [5.798, 5.88, 23.835], [4.17, 7.39, 18.184], [9.384, 2.322, 20.196], [6.95, 4.127, 23.4], [2.988, 5.871, 23.788], [3.782, 9.281, 20.03], [0.231, 4.125, 22.028], [9.615, 2.377, 22.307], [5.124, 9.154, 18.058], [2.952, 0.625, 21.83], [5.478, 4.124, 22.019], [2.989, 2.367, 23.794], [4.114, 5.862, 20.276], [9.616, 5.877, 22.303], [1.761, 0.147, 18.371], [0.546, 2.374, 23.844], [9.596, 4.117, 18.16], [7.049, 3.939, 17.559], [6.747, 9.249, 19.446], [7.651, 2.303, 15.29], [5.449, 2.584, 18.093], [2.88, 7.377, 19.706], [9.308, 7.63, 14.541], [1.9, 9.273, 16.806], [5.479, 7.623, 22.009], [4.361, 5.873, 22.314], [2.956, 7.612, 21.829], [8.237, 2.38, 23.772], [8.136, 7.651, 19.674], [8.373, 7.599, 10.558], [9.462, 5.929, 20.142], [1.698, 7.622, 23.414], [1.696, 4.122, 23.42], [8.206, 4.126, 21.816], [3.87, 9.62, 16.514], [2.053, 5.824, 15.075], [8.206, 0.631, 21.815], [6.946, 0.627, 23.398], [4.838, 0.649, 18.609], [3.127, 0.788, 19.693], [8.237, 9.377, 23.765], [3.026, 4.135, 19.733], [4.268, 4.215, 18.132], [7.849, 0.492, 19.747], [2.953, 4.114, 21.836], [0.547, 9.374, 23.842], [4.363, 9.373, 22.306], [4.944, 2.014, 16.344], [1.698, 0.622, 23.416], [2.065, 7.801, 15.365], [0.234, 7.627, 22.02], [8.113, 4.102, 19.601], [5.798, 9.376, 23.828], [8.238, 5.88, 23.767], [1.443, 7.848, 18.264], [8.208, 7.624, 21.813], [4.258, 2.486, 20.2], [6.45, 8.052, 17.028], [5.476, 0.626, 22.013], [0.149, 6.078, 18.299], [8.648, 3.544, 16.252], [8.36, 8.854, 16.12], [5.032, 8.399, 14.295], [8.852, 5.059, 15.039], [7.611, 1.038, 13.666], [3.302, 10.005, 13.112], [6.917, 2.38, 19.595], [5.269, 1.741, 13.316], [0.068, 1.735, 18.436], [9.836, 0.54, 14.019], [1.651, 5.65, 19.597], [9.141, 7.414, 17.93], [0.606, 5.858, 13.827], [3.71, 1.567, 14.771], [4.156, 6.335, 11.244], [0.786, 8.895, 13.487], [5.73, 5.901, 17.52], [3.328, 4.016, 14.697], [10.307, 2.171, 16.203], [1.094, 5.359, 16.699]]}, "structure_after_r2SCAN": {"cell_angstrom": [10.5, 10.5, 29.0], "elements": "O O O O O Si Si O Si Si Si O Si Si O O O Si O Si Si O O Si Si Si O O O O O Si O O O O O O O O Si O O O Si O O O O O O O O Si O O O Si Si O Si Si Si O Si O Si O O O O O Hf O O O Hf O Hf O O O O O O O Hf O O O Hf Hf O O O O Hf O O O O O O Hf Hf O Hf O Hf O O Hf O O Hf Hf O O Hf O Hf O Hf O Hf O Hf O O Hf O Hf O O Hf O O O O O O O Hf Hf Dy Sr O Dy O O O Dy O O O O Dy Dy Sr Dy O O O", "tags": "1010110000001111001011010011000100110011101000010101110010110100101101102112222212121122122122212121111111122221112221122112111222121212212112111111111111111111111", "positions_angstrom": [[0.19, 7.565, 11.097], [6.463, 9.793, 5.156], [9.003, 5.937, 12.435], [7.145, 3.904, 5.536], [7.424, 2.518, 11.825], [9.346, 0.856, 8.944], [5.062, 9.721, 5.994], [4.737, 3.018, 6.08], [2.286, 0.317, 6.073], [1.471, 7.931, 7.342], [6.609, 5.971, 8.429], [3.157, 4.156, 7.81], [4.696, 4.919, 14.023], [9.433, 6.454, 10.975], [1.267, 8.211, 8.911], [5.607, 4.363, 12.806], [5.326, 6.929, 8.054], [5.747, 4.28, 6.271], [5.446, 5.654, 15.234], [3.699, 2.698, 7.269], [0.579, 8.914, 10.163], [4.85, 2.942, 10.884], [3.79, 0.089, 5.437], [5.912, 2.859, 12.125], [8.681, 3.822, 6.104], [6.807, 9.943, 8.423], [9.962, 10.042, 9.739], [6.063, 7.668, 12.031], [4.597, 8.189, 5.884], [6.177, 4.528, 7.822], [0.676, 4.201, 8.448], [3.887, 2.003, 9.986], [8.748, 3.639, 7.724], [8.982, 10.395, 5.216], [3.764, 6.138, 13.351], [6.438, 6.172, 10.034], [1.889, 9.407, 6.785], [8.011, 6.479, 7.708], [9.701, 2.295, 9.655], [7.706, 0.705, 8.939], [2.179, 4.188, 9.125], [4.516, 2.015, 8.488], [1.922, 0.565, 15.157], [9.978, 0.842, 7.433], [9.97, 1.032, 5.817], [5.452, 10.163, 7.533], [8.366, 7.775, 5.394], [2.424, 2.729, 9.882], [2.732, 6.909, 7.09], [1.556, 9.743, 11.171], [0.962, 0.732, 5.209], [10.597, 9.841, 16.099], [3.792, 0.503, 10.565], [0.303, 0.749, 15.208], [9.45, 2.54, 5.457], [2.49, 1.681, 6.947], [7.172, 9.757, 14.575], [7.912, 9.303, 5.734], [6.815, 7.733, 10.655], [6.449, 8.99, 9.688], [9.066, 6.73, 6.448], [9.569, 6.145, 13.944], [4.341, 6.862, 6.745], [4.889, 5.607, 5.84], [3.231, 9.751, 11.447], [9.337, 5.275, 5.766], [9.722, 3.813, 9.023], [3.638, 8.295, 10.924], [0.046, 7.358, 6.778], [2.594, 5.365, 10.106], [9.409, 5.119, 10.012], [7.828, 9.237, 7.368], [9.788, 9.288, 22.114], [8.785, 0.511, 17.793], [2.04, 2.429, 19.217], [0.401, 0.538, 21.834], [7.12, 7.537, 23.205], [5.969, 2.288, 23.644], [4.529, 2.286, 22.124], [3.16, 9.279, 23.586], [9.414, 9.306, 20.034], [0.716, 5.788, 23.65], [7.196, 5.821, 19.222], [5.969, 5.791, 23.644], [4.33, 7.302, 18.008], [9.564, 2.203, 19.995], [7.121, 4.038, 23.21], [3.159, 5.782, 23.598], [3.948, 9.195, 19.84], [0.402, 4.036, 21.837], [9.786, 2.288, 22.117], [5.27, 9.076, 17.896], [3.123, 0.536, 21.639], [5.649, 4.036, 21.828], [3.16, 2.278, 23.603], [4.28, 5.774, 20.086], [9.787, 5.788, 22.113], [1.91, 0.061, 18.22], [0.717, 2.285, 23.654], [9.771, 4.024, 17.992], [7.217, 3.855, 17.407], [6.922, 9.153, 19.258], [7.829, 2.305, 15.039], [5.617, 2.512, 17.932], [3.04, 7.286, 19.522], [9.42, 7.655, 14.47], [2.045, 9.213, 16.647], [5.65, 7.534, 21.819], [4.532, 5.784, 22.124], [3.126, 7.524, 21.638], [8.408, 2.292, 23.582], [8.314, 7.561, 19.492], [8.4, 7.606, 10.505], [9.648, 5.853, 19.955], [1.869, 7.533, 23.223], [1.867, 4.033, 23.23], [8.377, 4.038, 21.625], [4.008, 9.561, 16.369], [2.176, 5.754, 14.899], [8.376, 0.542, 21.625], [7.117, 0.538, 23.207], [5.006, 0.57, 18.438], [3.292, 0.71, 19.512], [8.408, 9.288, 23.575], [3.187, 4.055, 19.541], [4.44, 4.141, 17.95], [8.026, 0.391, 19.554], [3.124, 4.026, 21.646], [0.718, 9.286, 23.651], [4.534, 9.284, 22.116], [5.163, 1.936, 16.182], [1.869, 0.534, 23.225], [2.21, 7.718, 15.232], [0.405, 7.538, 21.829], [8.289, 4.014, 19.414], [5.969, 9.288, 23.637], [8.409, 5.792, 23.577], [1.597, 7.775, 18.097], [8.379, 7.536, 21.622], [4.428, 2.412, 20.009], [6.577, 7.996, 16.826], [5.647, 0.538, 21.822], [0.313, 6.009, 18.114], [8.796, 3.496, 16.082], [8.482, 8.925, 16.024], [5.196, 8.36, 14.242], [8.939, 5.095, 14.987], [7.776, 1.003, 13.444], [3.435, 9.949, 13.037], [7.101, 2.278, 19.418], [5.438, 1.704, 13.167], [0.241, 1.647, 18.24], [9.997, 0.512, 13.847], [1.818, 5.564, 19.396], [9.3, 7.349, 17.749], [0.673, 5.846, 13.716], [3.893, 1.496, 14.623], [4.206, 6.305, 11.158], [0.901, 8.838, 13.411], [5.894, 5.832, 17.369], [3.477, 3.933, 14.543], [10.446, 2.124, 16.034], [1.267, 5.265, 16.534]]}, "notes_on_the_results": {"known_limit": "Where our DFT code holds a lanthanide's 4f shell in the core, it uses pslibrary's PAW files with an added f projector. That projector was set by agreement with VASP, so a repeat in VASP isn't wholly independent. "}, "run_times": ["melt and quench of 2 cells with the learned potential PET-MAD, 64 runs (163 atoms): 3,008 to 5,317 s each on 4 vCPUs (AMD EPYC, Intel Xeon).", "r²SCAN relaxation in our DFT code, 128 runs (163 atoms): 132 to 800 s each on 16 vCPUs (AMD EPYC, Intel Xeon).", "HSE06 single point in our DFT code, 4 runs (163 atoms): 485 to 1,202 s each on 16 vCPUs (AMD EPYC, Intel Xeon)."]}